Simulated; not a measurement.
{"material": "A free film of θ (C2/m) Al2O3 with (010) faces, 5 layers of cations thick, at its crystal's own lattice, bare", "series": ["A free film of θ (C2/m) Al2O3 with (010) faces, at its crystal's own lattice, bare. What changes is the thickness."], "method": "Plane-wave PAW DFT in VASP 6.6.1, with static nuclei and a 600 eV cutoff, on a neutral periodic film of Al20O30 with 14 Å of vacuum and a dipole correction. It was cut from the crystal's r²SCAN+rVV10 structure (indexed on a cell of 11.771, 2.904 and 5.610 Å at 90.0°, 104.0° and 90.0°), with a face of 5.610 × 11.747 Å at 76.4°. Energies are on a 2×1 k-mesh that is shifted off Γ. Levels are on a 2×2 one with Γ, which can miss a band's edge, and so are HSE06's energies, as differences from r²SCAN+rVV10's. One-shot HSE06 is HSE06's energy and levels on r²SCAN+rVV10's orbitals, without self-consistency. There is no vibrational energy, substrate or electrode. The learned potential PET-MAD, with an electrostatic term of ours, relaxed 2079 arrangements of a face on 4 cuts of the crystal, with the inside held, and then 130 whole films. It also relaxed 18 starts made from the forms that like films take at another thickness or strain, in a smaller cell or in a like compound. With steps from PET-MAD, r²SCAN+rVV10 relaxed 3 structures, and this is the lowest that keeps the phase. The others ended -3.21 and -3.26 eV from it. No larger cell was searched, and no other phase unless this film or a like one fell into it. Every atom was free, with no symmetry. The other functionals' values are single points on that structure and on its crystal's. By our own marks, a film keeps its phase if at most a twentieth of its middle layers' bonds break, as few are new, and as vectors they lie within 0.35 Å of the crystal's on average. A bond that moves by over 1.2 Å counts as broken.", "known_errors": ["r²SCAN+rVV10's bare surface energies, as means over Wulff shapes, against 17 measured on oxides, nearly all by calorimetry on powders: 28% off on average (our mark is 25%), and 7 are too large in size; the changes between them are 79% off (mark 50%), and 37 of 49 go the right way. This missed our marks. The measurements disagree too: monoclinic ZrO2 has 3.45 J/m² by its heat of solution (Radha et al., 2009), and 1.93 by that of adsorbing water (Drazin and Castro, 2015).", "r²SCAN+rVV10's shifts of the outer atoms, against 18 from diffraction on TiO2, Al2O3, MgO and ZnO: 64% off on average (our mark is 40%), and 12 are too large in size; 16 of 18 have the right sign. This missed our marks.", "The crystals' ionisation energies in HSE06, one-shot or self-consistent, against 9 from photoemission on oxides and GaN: 7% off on average (our mark is 10%), and 3 are too large in size; the changes between them are 71% off (mark 50%), and 24 of 27 go the right way. This missed our marks.", "A search with twice the effort, from another seed, found a lower form, by over 0.02 J/m², in 0 of 40 bare films that keep their phase. The largest gain was 0.00 J/m², or 0% of their mean surface energy.", "The records give the forms so found, but a film with no such start may have missed as much.", "In PBEsol, Quantum ESPRESSO's energies for each area differ from VASP's by 1.1% on average, in 82 of our bare films.", "On average over the 27 of our bare Al2O3 films that had both, one-shot HSE06 differs from self-consistent HSE06 by 0.2% in the energy for each area, +0.06 eV (+0.8%) in the ionisation energy and -0.01 eV (-0.2%) in the gap."], "doubts": ["Some of these results are doubtful; see the notes after them."], "thickness_at_the_crystal's_density_nm": 0.73, "r²SCAN+rVV10_phase": "Of the 60 bonds that its middle has as cut, it has broken 2, and it has made 1 new. As vectors they lie 0.24 Å from the crystal's. The coordination there is 4.8. So it keeps its phase. It is only metastable, as another film that was found lies 3.26 eV a cell (163 meV per cation) lower in r²SCAN+rVV10, at the same lattice. Of the 48 bonds that that one's middle has as cut, it has broken 20, and it has made 12 new. As vectors they lie 1.02 Å from the crystal's. The coordination there is 4.3. So it has left its phase, as it was cut. Of the compound's crystals that we calculated, each turned and strained to fit, the nearest to its middle is θ (C2/m), with the atoms a root-mean-square 0.76 Å off, and the next is α (corundum, R-3c), at 0.95 Å. That is no close fit.", "energies": {"about": "The film's energy over that of its crystal, for the area of its two faces, so it's their mean.", "surface_energy_J_per_m2": {"r²SCAN+rVV10": 2.48, "r²SCAN": 2.268, "PBEsol": 2.148, "LDA": 2.378, "one-shot HSE06": 2.094, "spread_as_percent_of_the_main_value": 16}, "the_compound's_usual_phase": "α (corundum, R-3c)", "the_film's_energy_over_that_phase's_crystal_meV_per_cation": {"r²SCAN+rVV10": 1068.6, "r²SCAN": 961.4, "PBEsol": 953.5, "LDA": 1078.8, "one-shot HSE06": 882.6}, "its_own_crystal's_part_of_that_meV_per_cation": {"r²SCAN+rVV10": 76.9, "r²SCAN": 54.6, "PBEsol": 94.7, "LDA": 127.8, "one-shot HSE06": 45.1}}, "r²SCAN+rVV10_stress": {"about": "The film's stress beyond its crystal's, as the mean of its two faces. It's positive where a face would shrink, and x is along the cell's first axis.", "surface_stress_N_per_m": {"xx": -1.38, "yy": 0.82, "xy": -0.12}}, "levels_eV": {"the_top's_vacuum_over_the_bottom's": {"r²SCAN+rVV10": 0.93, "r²SCAN": 0.94, "PBEsol": 0.88, "LDA": 0.88}, "about_the_edges": "Against the vacuum beside each face. The film's own edges are its last filled and first empty levels, wherever in the film they lie. The crystal's edges are those of the bulk, placed by the mean potential at the middle layers' cations, so they leave out surface states and confinement.", "the_film's_own_edges": {"r²SCAN+rVV10": {"top": {"ionisation_energy": 6.57, "electron_affinity": 3.68}, "bottom": {"ionisation_energy": 5.64, "electron_affinity": 2.75}, "gap": 2.9}, "one-shot HSE06": {"top": {"ionisation_energy": 7.43, "electron_affinity": 3.5}, "bottom": {"ionisation_energy": 6.5, "electron_affinity": 2.58}, "gap": 3.93}}, "the_crystal's_edges": {"r²SCAN+rVV10": {"top": {"ionisation_energy": 8.32, "electron_affinity": 2.75}, "bottom": {"ionisation_energy": 7.39, "electron_affinity": 1.82}, "gap": 5.56}, "one-shot HSE06": {"top": {"ionisation_energy": 9.16, "electron_affinity": 2.59}, "bottom": {"ionisation_energy": 8.23, "electron_affinity": 1.66}, "gap": 6.57}}}, "r²SCAN+rVV10_structure": {"about": "Coordinations are Hoppe's effective ones, with their weighted bond lengths. An anion's charge is Bader's, with its hydrogens'. A face's anions are those down to 1.2 Å under its outer layer of cations.", "space_group_within_0.05_A": "P1", "its_cut_leaves_two_like_faces": true, "the_crystal": {"coordination": 4.9, "bond_A": 1.85, "bader_charge_e": 2.5, "anions": ["4 O on 3 cations at 1.81 Å, -1.66 e", "2 O on 4 cations at 1.93 Å, -1.68 e"]}, "layers_of_cations_from_the_top": {"coordination": [3.5, 4.2, 4.8, 4.6, 3.4], "bond_A": [1.745, 1.801, 1.853, 1.848, 1.743], "bader_charge_e": [2.48, 2.49, 2.5, 2.5, 2.46]}, "spacings_between_them_A": [1.604, 1.336, 1.658, 1.056], "their_changes_from_the_crystal's_percent": [10.5, -8.0, 14.2, -27.3], "each_face's_anions_and_any_foreign_ones_inside": {"top": ["5 O on 2 cations at 1.70 Å, -1.62 e", "1 O on 3 cations at 1.83 Å, -1.66 e"], "bottom": ["4 O on 2 cations at 1.71 Å, -1.62 e", "4 O on 3 cations at 1.84 Å, -1.66 e", "1 O on 4 cations at 1.91 Å, -1.69 e"]}, "cell_A": [[5.61, 0.0, 0.0], [2.755, 11.42, 0.0], [0.0, 0.0, 21.2]], "fractional_positions": {"O": "0.9636 0.7944 0.6694; 0.0719 0.5512 0.6659; 0.4438 0.6701 0.6138; 0.2405 0.0184 0.6115; 0.7201 0.0281 0.6095; 0.1658 0.3144 0.6054; 0.7773 0.4992 0.5512; 0.6156 0.8282 0.5491; 0.0598 0.8473 0.5446; 0.2441 0.4870 0.5434; 0.9351 0.1774 0.5354; 0.4027 0.1758 0.5305; 0.8924 0.6729 0.4811; 0.4473 0.6505 0.4746; 0.2622 0.9969 0.4742; 0.7441 0.0033 0.4703; 0.5529 0.3462 0.4683; 0.0974 0.3282 0.4662; 0.0681 0.8307 0.4112; 0.6023 0.8229 0.4111; 0.7702 0.4951 0.4058; 0.2223 0.5089 0.4052; 0.9283 0.1642 0.4033; 0.3973 0.1757 0.4019; 0.4509 0.6637 0.3368; 0.2531 0.0031 0.3364; 0.8989 0.6901 0.3351; 0.7509 0.9873 0.3331; 0.5390 0.3492 0.3307; 0.0928 0.3094 0.3306", "Al": "0.1844 0.6723 0.6550; 0.8385 0.8816 0.6093; 0.0335 0.4666 0.6052; 0.1753 0.1628 0.5937; 0.3012 0.9208 0.5499; 0.6161 0.6615 0.5455; 0.7144 0.0926 0.5385; 0.3305 0.3346 0.5267; 0.1980 0.5848 0.4801; 0.8493 0.8403 0.4800; 0.7898 0.4181 0.4797; 0.1519 0.1568 0.4686; 0.2925 0.9138 0.4025; 0.6506 0.6568 0.4022; 0.7044 0.0803 0.3969; 0.3373 0.3461 0.3941; 0.8308 0.8434 0.3530; 0.1969 0.6187 0.3491; 0.7992 0.3855 0.3487; 0.1668 0.1515 0.3457"}}, "notes_on_the_results": {"doubts": ["Any faces with which it leaves its phase are passed over, so its faces needn't be those that it has at other thicknesses.", "No barrier towards the lower film was calculated, so this one may only rest on a shoulder on the way there."]}, "run_times": ["a crystal's r²SCAN+rVV10 relaxation in VASP, with steps from PET-MAD (10 atoms): 394 s on 16 vCPUs (Intel Xeon).", "a search of the faces with the learned potential PET-MAD, 5 runs (50 atoms): 345 to 1,216 s each on 16 vCPUs (AMD EPYC, Intel Xeon).", "a film's r²SCAN+rVV10 relaxation in VASP, with steps from PET-MAD, 3 runs (50 atoms): 487 to 1,007 s each on 16 vCPUs (AMD EPYC, Intel Xeon).", "relaxations with the learned potential PET-MAD, 5 runs (50 atoms): 51 to 73 s each on 8 vCPUs (AMD EPYC, Intel Xeon).", "a film's single points in VASP, in r²SCAN+rVV10, r²SCAN, PBEsol and the LDA, with Bader's charges by critic2 (50 atoms): 702 s on 16 vCPUs (Intel Xeon).", "a film's one-shot HSE06 single point in VASP, after one in r²SCAN+rVV10 (50 atoms): 493 s on 16 vCPUs (AMD EPYC).", "a crystal's single points in VASP, in r²SCAN+rVV10, r²SCAN, PBEsol and the LDA, with Bader's charges by critic2, 2 runs (10 atoms): 185 to 403 s each on 8 vCPUs (AMD EPYC).", "a crystal's one-shot HSE06 single point in VASP, after one in r²SCAN+rVV10, 3 runs (10 atoms): 99 to 435 s each on 8 vCPUs (AMD EPYC).", "a crystal's single points in VASP, in r²SCAN+rVV10, r²SCAN, PBEsol and the LDA, with Bader's charges by critic2 (10 atoms): 132 s on 16 vCPUs (AMD EPYC).", "a crystal's r²SCAN+rVV10 relaxation in VASP, with steps from PET-MAD (10 atoms): 409 s on 8 vCPUs (AMD EPYC)."]}